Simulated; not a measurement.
{"formula": "LaAg4Ga8", "space_group": "I4/mmm", "property": "relaxed structure and formation energy", "method": {"name": "r²SCAN", "program": "dft", "known_error": "On alloys and other crystals with few anions or none in our tests, it missed measured formation enthalpies by 0.05 eV per atom and volumes by 1.5% on average. Its competing phases and elements may have used any of our builds. Put on one zero, their energies agreed within 0.13 meV per atom in nine of ten, but about one magnetic run in fifty ended in another state."}, "notes": ["A learned potential took the relaxation's first steps, and DFT finished it. No distortion of lower symmetry was looked for, except any that an order of spins or orbitals brings, so the crystal may be unstable against one.", "The hull is built from a list of measured and predicted phases of these elements, in the same method. Most of those were relaxed by a learned potential and then loosely by DFT, which in a few left the potential's cell as it was.", "In our tests the cohesive energies of 22 transition metals missed by 0.4 eV per atom on average, and a compound carries its elements' errors in proportion.", "The states at the Fermi level are averaged over about 0.1 eV.", "A label such as Ga1 counts that element's sites, in the structure's order.", "The formation energy is relative to double hcp La, fcc Ag and α-Ga.", "Our list of phases has no other structure of this formula, so none was compared."], "values": {"formation_energy_eV_per_atom": -0.148, "energy_above_hull_meV_per_atom": 89, "cohesive_energy_eV_per_atom": 3.08, "band_gap_eV": 0.0, "states_at_fermi_level_per_eV_per_atom": 0.31, "unenhanced_sommerfeld_coefficient_mJ_per_K2_per_mol_of_atoms": 0.73, "density_g_per_cm3": 7.8, "volume_Å3_per_atom": 18.47, "magnetic_order": "none", "dimensions_of_bonding": 3, "is_polar": false, "nearest_neighbours_Å": {"Ga–Ga": 2.64, "Ag–Ga": 2.72, "La–Ga": 3.26}, "neighbours": {"La": "12 Ga (4 at 3.26 and 8 at 3.46 Å) and 8 Ag at 3.54 Å", "Ag": "8 Ga (4 at 2.72 and 4 at 2.87 Å), 2 Ag at 2.86 Å and 2 La at 3.54 Å [icosahedron]", "Ga1": "5 Ga (1 at 2.64, 2 at 2.95 and 2 at 3.15 Å), 4 Ag at 2.87 Å and 1 La at 3.26 Å", "Ga2": "4 Ag at 2.72 Å, 6 Ga (2 at 2.75, 2 at 2.95 and 2 at 3.15 Å) and 2 La at 3.46 Å"}, "lowest_mixture_of_other_formulas": [{"formula": "LaAgGa6", "space_group": "P4/mmm", "share_of_atoms": 0.615, "formation_energy_eV_per_atom": -0.379, "structure_is_from": "Alexandria"}, {"formula": "Ag3Ga", "space_group": "R3", "share_of_atoms": 0.308, "formation_energy_eV_per_atom": -0.014, "structure_is_by_analogy": true}, {"formula": "Ga", "share_of_atoms": 0.077}], "energy_above_that_mixture_meV_per_atom": 89}, "structure": {"cell": {"a": 9.163, "c": 5.719}, "sites": [["La", "2a", 0, 0, 0], ["Ag", "8f", 0.25, 0.25, 0.25], ["Ga", "8i", 0.3562, 0, 0], ["Ga", "8j", 0.2879, 0.5, 0]], "relaxed_in": "r²SCAN", "before_relaxation": {"source": "a guess, made by putting other elements into a structure that a learned potential had relaxed, and scaling its cell", "space_group": "I4/mmm", "cell": {"a": 9.348, "c": 5.466}, "sites": [["La", "2a", 0, 0, 0], ["Ag", "8f", 0.25, 0.25, 0.25], ["Ga", "8i", 0.3496, 0, 0], ["Ga", "8j", 0.2807, 0.5, 0]]}}, "notes_on_the_results": {"notes": ["No lower state came from starting with parallel spins."]}, "run_times": {"relaxation_and_ground_state": ["The learned potential PET-MAD, first guess at the structure, which DFT may not use (13 atoms): 12 s on 4 vCPUs (Intel Xeon).", "r²SCAN single point, 5 runs (13 atoms): from 11 s (160 k-points, light settings) to 46 s (160 k-points, spin-polarised, light settings) on 4 vCPUs, summing to 1.8 min.", "r²SCAN relaxation, 2 runs (13 atoms): 10 s (160 k-points, 5 steps) and 26 s (360 k-points, 4 steps) on 16 vCPUs.", "r²SCAN single point with band energies (13 atoms, 180 k-points, bands at 94 k-points): 14 s on 16 vCPUs (AMD EPYC).", "Together these used 21 vCPU-minutes."]}}